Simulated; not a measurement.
{"formula": "Sc5Pd2In4", "space_group": "Pbam", "property": "relaxed structure and formation energy", "method": {"name": "r²SCAN", "program": "dft", "known_error": "On alloys and other crystals with few anions or none in our tests, it missed measured formation enthalpies by 0.05 eV per atom and volumes by 1.5% on average. Its competing phases and elements may have used any of our builds. Put on one zero, their energies agreed within 0.13 meV per atom in nine of ten, but about one magnetic run in fifty ended in another state."}, "notes": ["A learned potential took the relaxation's first steps, and DFT finished it. No distortion of lower symmetry was looked for, except any that an order of spins or orbitals brings, so the crystal may be unstable against one.", "The hull is built from a list of measured and predicted phases of these elements, in the same method. Most of those were relaxed by a learned potential and then loosely by DFT, which in a few left the potential's cell as it was.", "In our tests the cohesive energies of 22 transition metals missed by 0.4 eV per atom on average, and a compound carries its elements' errors in proportion.", "The states at the Fermi level are averaged over about 0.1 eV.", "A label such as Sc1 counts that element's sites, in the structure's order.", "The formation energy is relative to hcp Sc (ferromagnetic in r²SCAN, unlike the real metal; the moments lower that metal by about 40 meV per Sc atom), fcc Pd (ferromagnetic in r²SCAN, unlike the real metal; the moments lower that metal by about 10 meV per Pd atom) and tetragonal In.", "Our list of phases has no other structure of this formula, so none was compared."], "caution": "Some of these results are doubtful; see the notes after them.", "values": {"formation_energy_eV_per_atom": -0.746, "energy_above_hull_meV_per_atom": 0, "cohesive_energy_eV_per_atom": 4.19, "band_gap_eV": 0.0, "states_at_fermi_level_per_eV_per_atom": 0.47, "unenhanced_sommerfeld_coefficient_mJ_per_K2_per_mol_of_atoms": 1.11, "density_g_per_cm3": 6.52, "volume_Å3_per_atom": 20.76, "magnetic_order": "antiferromagnetic", "kind_of_order_is_decided_in_this_method": false, "net_moment_μB_per_formula_unit": 0.0, "dimensions_of_bonding": 3, "is_polar": false, "nearest_neighbours_Å": {"Sc–Pd": 2.7, "Pd–In": 2.87, "Sc–In": 3.06}, "neighbours": {"Sc1": "8 In (4 at 3.07 and 4 at 3.17 Å) and 4 Sc (2 at 3.22 and 2 at 3.38 Å) [cuboctahedron]", "Sc2": "2 Pd at 2.70 Å (78° apart), 6 In (2 at 3.06, 2 at 3.11 and 2 at 3.17 Å) and 5 Sc at 3.22 to 3.63 Å", "Sc3": "4 Pd (2 at 2.79 and 2 at 2.82 Å), 6 In (2 at 3.16, 2 at 3.18 and 2 at 3.26 Å) and 3 Sc (2 at 3.38 and 1 at 3.63 Å)", "Pd": "6 Sc (2 at 2.70, 2 at 2.79 and 2 at 2.82 Å) and 3 In (1 at 2.87, 1 at 2.92 and 1 at 3.09 Å)", "In1": "2 Pd at 2.87 and 3.09 Å, 8 Sc at 3.11 to 3.26 Å and 3 In (1 at 3.18 and 2 at 3.38 Å)", "In2": "1 Pd at 2.92 Å, 8 Sc at 3.06 to 3.18 Å and 3 In (1 at 3.18 and 2 at 3.38 Å) [anticuboctahedron]"}, "shortest_distances_of_other_pairs_Å": {"Pd–Pd": 3.38}, "lowest_mixture_of_other_formulas": [{"formula": "Sc11Pd4In9", "space_group": "Cmmm", "share_of_atoms": 0.935, "formation_energy_eV_per_atom": -0.728, "structure_is_from": "Alexandria"}, {"formula": "Sc2Pd2In", "space_group": "P4_2/mnm", "share_of_atoms": 0.065, "formation_energy_eV_per_atom": -0.867, "structure_is_from": "the Materials Project"}], "energy_above_that_mixture_meV_per_atom": -9}, "structure": {"cell": {"a": 7.698, "b": 17.564, "c": 3.378}, "sites": [["Sc", "2a", 0, 0, 0], ["Sc", "4g", 0.1253, 0.4189, 0], ["Sc", "4g", 0.2509, 0.2195, 0], ["Pd", "4h", 0.0385, 0.3055, 0.5], ["In", "4h", 0.0733, 0.8506, 0.5], ["In", "4h", 0.2049, 0.5674, 0.5]], "relaxed_in": "r²SCAN", "before_relaxation": {"source": "a calculated one from the Open Quantum Materials Database", "space_group": "Pbam", "cell": {"a": 7.727, "b": 17.613, "c": 3.389}, "sites": [["Sc", "2a", 0, 0, 0], ["Sc", "4g", 0.1247, 0.4193, 0], ["Sc", "4g", 0.2495, 0.2191, 0], ["Pd", "4h", 0.0377, 0.3055, 0.5], ["In", "4h", 0.0754, 0.851, 0.5], ["In", "4h", 0.2058, 0.567, 0.5]]}}, "notes_on_the_results": {"notes": ["The relaxed crystal is itself among the listed phases, one built by analogy with a form of Lu₅Pd₂In₄.", "The magnetic order is undecided, since the lowest states are too close to rank with confidence. DFT often gives a metal weak moments that the real one lacks, so this one's may not be real."]}, "run_times": {"relaxation_and_ground_state": ["The learned potential PET-MAD, first guess at the structure, which DFT may not use (22 atoms): 13 s on 4 vCPUs (AMD EPYC).", "r²SCAN single point, 2 runs (22 atoms): 35 s (72 k-points, light settings) and 80 s (20 k-points, spin-polarised) on 4 vCPUs (Intel Xeon).", "r²SCAN single point, 17 runs (spin-polarised): from 11 s (22 atoms, 72 k-points, light settings) to 3.5 min (88 atoms, 18 k-points, light settings) on 16 vCPUs (AMD EPYC), summing to 18 min.", "r²SCAN relaxation (22 atoms, 96 k-points, spin-polarised, 5 steps): 40 s on 16 vCPUs (AMD EPYC).", "r²SCAN single point with band energies (44 atoms, 100 k-points, bands at 98 k-points, spin-polarised): 12 min on 16 vCPUs (Intel Xeon).", "Together these used 8.3 vCPU-hours."]}}